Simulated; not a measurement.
{"formula": "CuInSn2Se5", "space_group": "Cmc2_1", "property": "Mössbauer parameters", "of": {"nucleus": "119Sn"}, "method": {"name": "r²SCAN+rVV10", "program": "dft", "known_error": "In our tests its isomer shifts missed 27 measured ones by 0.12 mm/s on average, and its splittings were typically a quarter off, and too large for tin(II)."}, "notes": ["The parameters are for atoms at rest. Velocities are for the γ ray of 23.87 keV. The splitting has the sign of eQVzz, for the excited level's tabulated quadrupole moment Q of −132 mb (Stone, IAEA, INDC(NDS)-0833, 2021). A site's number counts its element's sites in the structure's order.", "The isomer shift is against CaSnO₃ or SnO₂, from the density at the nucleus by a straight line that is fitted to the measured shifts of 27 sites. How well it ranks similar crystals hasn't been tested.", "Spin–orbit coupling is left out, which can move the gradients at and beside In and Sn. In our tests it moved some heavy elements' by next to nothing, and Bi's in Bi₂Se₃ by over half."], "values": {"sites": {"Sn1": {"isomer_shift_mm_per_s": 3.28, "quadrupole_splitting_mm_per_s": 0.95, "Vzz_1e21_V_per_m2": -10.7, "asymmetry": 0.7, "Vzz_axis": "along c"}, "Sn2": {"isomer_shift_mm_per_s": 2.33, "quadrupole_splitting_mm_per_s": -0.25, "Vzz_1e21_V_per_m2": 3.02, "asymmetry": 0.15, "Vzz_axis": "along c"}}, "mean_isomer_shift_mm_per_s": 2.8}, "structure": {"cell": {"a": 3.802, "b": 18.864, "c": 12.8}, "sites": [["Cu", "4a", 0, 0.0623, 0], ["In", "4a", 0, 0.2797, 0.4377], ["Sn", "4a", 0, 0.3946, 0.8027], ["Sn", "4a", 0, 0.4055, 0.2215], ["Se", "4a", 0, -0.0014, 0.1609], ["Se", "4a", 0, 0.1406, 0.4478], ["Se", "4a", 0, 0.1795, 0.0674], ["Se", "4a", 0, 0.1992, 0.7695], ["Se", "4a", 0, 0.4728, 0.4041]], "relaxed_in": "r²SCAN+rVV10", "starting_structure": "a calculated one from the Alexandria database"}, "ground_state": {"method": "r²SCAN+rVV10", "program": "dft", "energy_above_hull_meV_per_atom": 109, "magnetic_order": "none"}, "notes_on_the_results": {"notes": ["By Löwdin's projections, Sn1's valence shell holds 1.81 s and 1.80 p electrons, of which the p orbital along the axis of Vzz holds 0.69 electrons, and the two across it 0.55 each on average; Sn2's valence shell holds 1.51 s and 1.96 p electrons, of which the p orbital along the axis of Vzz holds 0.64 electrons, and the two across it 0.66 each on average. These counts move charge from anions to cations, so they compare only between sites with like neighbours, and to about 0.03 electron. In our tests an imbalance of under 0.2 electron followed the gradient poorly. In a few test crystals an s electron was worth about +3.6 mm/s of shift, and a p electron −0.4."]}, "run_times": {"this_property": ["r²SCAN+rVV10 single point with electric field gradients, 2 runs (18 atoms): 1.7 min (240 k-points) and 1.9 min (540 k-points) on 16 vCPUs (Intel Xeon).", "r²SCAN+rVV10 single point (18 atoms, 240 k-points): 75 s on 16 vCPUs (Intel Xeon).", "Together these used 77 vCPU-minutes."]}}